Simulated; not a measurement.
{"formula": "Y3Cu2Zn", "space_group": "P4/mmm", "property": "orbital make-up of the electronic states", "method": {"name": "r²SCAN, with Löwdin's projections of the states", "program": "our DFT code", "known_error": "In our tests on 61 crystals, our DFT code and VASP agreed within 0.05 eV on a centre and 1 point on a share nine times in ten, but another choice of orbitals often changes a share by 10 to 60% of itself, and typically moves a centre by 0.1 eV, or by 0.3 for an early metal's d and 0.7 for a metal's p."}, "notes": ["Our DFT code projects the states on free atoms' orbitals, made orthogonal by Löwdin's method, and our own script averages over energy, so counts and shares are approximate.", "A shell's centre is the mean energy of the middle 80% of its filled states, over all its element's atoms, and its marks are the means around their 10% and 90% points. Its count includes its share of the bonds, so a formally empty shell has one too.", "In our tests against measurement (in arXiv:1505.05245 and arXiv:2007.11150), r²SCAN put the d states of Zn and Cd 1.6 to 3.2 eV too high.", "Energies are from the Fermi level, and states are counted down to −12 eV, or −17 for Y 4d and Zn 3d. A shell may have gaps between its marks, so its centre is a mean and needn't be a level. Weight in a distant band can pull a mark far out, and the centre too.", "Densities of states are of both spins, and are converged to about 5%, except beside narrow peaks and in dips. Those at the Fermi level are averaged over about 0.1 eV, so beside a steep edge they take in its tail.", "The rest of the states lies in shells that aren't named, such as most elements' outer s, or in no orbital, as between the atoms. Most metals' empty p shells aren't projected on, so their neighbours' counts and shares take in part of that weight.", "The d shell of Y is wide enough to take in part of the neighbours' states, so its weight in the filled states and at the Fermi level can be too high."], "values": {"filled_shells": {"Y 4d": {"electrons_per_atom": 2.3, "centre_eV": -1.93, "lower_mark_eV": -4.2, "upper_mark_eV": -0.3}, "Cu 3d": {"electrons_per_atom": 9.7, "centre_eV": -3.16, "lower_mark_eV": -3.5, "upper_mark_eV": -2.7}, "Zn 3d": {"electrons_per_atom": 9.9, "centre_eV": -7.3, "lower_mark_eV": -7.4, "upper_mark_eV": -7.2}}, "states_at_the_fermi_level_per_eV_per_atom": 0.6, "mean_states_per_eV_per_atom_in_ranges_from_the_fermi_level": {"−1.5 to 0 eV": 0.62, "−0.3 to 0 eV": 0.54, "0 to 0.3 eV": 0.74, "0 to 1.5 eV": 0.69}, "shares_at_the_fermi_level_percent": {"Y 4d": 67, "Cu 3d": 5, "the rest": 28}, "states_at_the_fermi_level_per_eV_per_atom_of_its_element": {"Y 4d": 0.8, "Cu 3d": 0.086, "Zn 3d": 0.015}}, "structure": {"cell": {"a": 3.492, "c": 10.508}, "sites": [["Y", "1a", 0, 0, 0], ["Y", "2g", 0, 0, 0.3273], ["Cu", "2h", 0.5, 0.5, 0.1664], ["Zn", "1d", 0.5, 0.5, 0.5]], "relaxed_in": "r²SCAN", "starting_structure": "a calculated one from the Alexandria database"}, "ground_state": {"method": "r²SCAN", "program": "our DFT code", "energy_above_hull_meV_per_atom": 13, "magnetic_order": "none"}, "notes_on_the_results": {"notes": ["Within 1.5 eV of the Fermi level the density of states, per eV and atom and averaged over about 0.1 eV, is highest (1.35) at +0.60 eV. It stays above half of that from +0.08 to +0.83 eV. Within 1.5 eV of the Fermi level it is lowest (0.13) at +1.10 eV."]}, "run_times": {"this_property": ["Our DFT code, r²SCAN single point with density of states (6 atoms, 400 k-points, 2,527-point k-mesh for the density of states): 32 s on 4 vCPUs (AMD EPYC)."]}}